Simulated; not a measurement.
{"formula": "Mg4In5Sn2", "space_group": "P2/m", "property": "Bader charges", "method": {"name": "r²SCAN, with Bader's analysis of the density", "program": "our DFT code", "known_error": "In our tests on over 100 crystals, our DFT code's and VASP's mean charges of an element differed by 0.01 e in the median, and by about 0.3 e at most, in perchlorates, where our DFT code's match a calculation with all the electrons."}, "notes": ["Sites are numbered by element in the order of the structure's list, and are given only where an element's atoms differ by 0.05 e or more.", "A Bader charge is not an oxidation state: in a salt it's usually smaller, and in an alloy it also counts how the atoms share the space.", "Our own script averages the atoms' charges, and gives any maximum of the density on a bond between two like atoms of a non-metal or metalloid to those atoms.", "Electrons between the atoms, as in an electride, count as an atom's unless the density has a maximum there.", "The values leave out spin–orbit coupling."], "values": {"mean_charges_e": {"Mg": 1.48, "In": -0.67, "Sn": -1.27}, "charges_of_unlike_sites_e": {"In1": -0.72, "In2": -0.4, "In3": -0.92}, "mean_basin_volumes_Å3": {"Mg": 7.7, "In": 31.8, "Sn": 37.8}}, "structure": {"cell": {"a": 7.908, "b": 3.199, "c": 10.519, "beta": 94.39}, "sites": [["Mg", "2m", 0.2634, 0, 0.8478], ["Mg", "2m", 0.3943, 0, 0.3555], ["In", "1b", 0, 0.5, 0], ["In", "2n", 0.0631, 0.5, 0.2999], ["In", "2n", 0.3806, 0.5, 0.1065], ["Sn", "2n", 0.2777, 0.5, 0.5876]], "relaxed_in": "r²SCAN", "starting_structure": "a calculated one from the Alexandria database"}, "ground_state": {"method": "r²SCAN", "program": "our DFT code", "energy_above_hull_meV_per_atom": 64, "magnetic_order": "none"}, "run_times": {"this_property": ["Our DFT code, r²SCAN single point with Bader charges (11 atoms, 320 k-points): 15 s on 16 vCPUs (AMD EPYC)."]}}